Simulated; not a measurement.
{"formula": "LaGaSnGe", "space_group": "Pmmm", "property": "orbital make-up of the electronic states", "method": {"name": "r²SCAN, with Löwdin's projections of the states", "program": "our DFT code", "known_error": "In our tests on 61 crystals, our DFT code and VASP agreed within 0.05 eV on a centre and 1 point on a share nine times in ten, but another choice of orbitals often changes a share by 10 to 60% of itself, and typically moves a centre by 0.1 eV, or by 0.3 for an early metal's d and 0.7 for a metal's p."}, "notes": ["Our DFT code projects the states on free atoms' orbitals, made orthogonal by Löwdin's method, and our own script averages over energy, so counts and shares are approximate.", "A shell's centre is the mean energy of the middle 80% of its filled states, over all its element's atoms, and its marks are the means around their 10% and 90% points. Its count includes its share of the bonds, so a formally empty shell has one too.", "Energies are from the Fermi level, and states are counted down to −12 eV, or −17 for La 5d, Ga 4s, Ga 4p, Sn 5s, Sn 5p, Ge 4s and Ge 4p. A shell may have gaps between its marks, so its centre is a mean and needn't be a level. Weight in a distant band can pull a mark far out, and the centre too.", "Densities of states are of both spins, and are converged to about 5%, except beside narrow peaks and in dips. Those at the Fermi level are averaged over about 0.1 eV, so beside a steep edge they take in its tail.", "The rest of the states lies in shells that aren't named, such as most elements' outer s, or in no orbital, as between the atoms. Most metals' empty p shells aren't projected on, so their neighbours' counts and shares take in part of that weight.", "The d shell of La is wide enough to take in part of the neighbours' states, so its weight in the filled states and at the Fermi level can be too high.", "The f shell of La is empty in the free atom, so its count is mixed in from other states, and its weight in the filled states and at the Fermi level depends much on the projection.", "These states are calculated without spin–orbit coupling, which would split Sn 5p.", "The remaining notes are on the crystal's structure and ground state.", "r²SCAN puts grey tin, the reference for Sn, about 0.1 eV per atom too far below white tin, the metal (against the real difference in Mehl et al., arXiv:2010.07168). So a metal's formation energy can be about 0.1 eV too high for each Sn atom, as our fit to measured intermetallics also finds, with a wide scatter. That changes its energy above the hull only where elemental Sn is a competing phase."], "values": {"filled_shells": {"La 5d": {"electrons_per_atom": 2.4, "centre_eV": -2.88, "lower_mark_eV": -7.5, "upper_mark_eV": -0.6}, "La 4f": {"electrons_per_atom": 0.2, "centre_eV": -1.36, "lower_mark_eV": -4.8, "upper_mark_eV": -0.2}, "Ga 4s": {"electrons_per_atom": 1.3, "centre_eV": -5.5, "lower_mark_eV": -8.0, "upper_mark_eV": -1.6}, "Ga 4p": {"electrons_per_atom": 1.7, "centre_eV": -2.91, "lower_mark_eV": -8.6, "upper_mark_eV": -0.6}, "Sn 5s": {"electrons_per_atom": 1.4, "centre_eV": -7.02, "lower_mark_eV": -9.4, "upper_mark_eV": -3.2}, "Sn 5p": {"electrons_per_atom": 2.3, "centre_eV": -2.76, "lower_mark_eV": -7.5, "upper_mark_eV": -0.6}, "Ge 4s": {"electrons_per_atom": 1.5, "centre_eV": -7.95, "lower_mark_eV": -9.6, "upper_mark_eV": -3.7}, "Ge 4p": {"electrons_per_atom": 2.5, "centre_eV": -2.46, "lower_mark_eV": -6.5, "upper_mark_eV": -0.7}}, "states_at_the_fermi_level_per_eV_per_atom": 0.42, "mean_states_per_eV_per_atom_in_ranges_from_the_fermi_level": {"−1.5 to 0 eV": 0.48, "−0.3 to 0 eV": 0.37, "0 to 0.3 eV": 0.42, "0 to 1.5 eV": 0.54}, "shares_at_the_fermi_level_percent": {"Ge 4p": 26, "Sn 5p": 20, "La 5d": 20, "Ga 4p": 12, "La 4f": 9, "Ga 4s": 4, "Sn 5s": 4, "Ge 4s": 2, "the rest": 3}, "states_at_the_fermi_level_per_eV_per_atom_of_its_element": {"La 5d": 0.33, "La 4f": 0.15, "Ga 4s": 0.071, "Ga 4p": 0.21, "Sn 5s": 0.066, "Sn 5p": 0.33, "Ge 4s": 0.035, "Ge 4p": 0.43}}, "structure": {"cell": {"a": 4.382, "b": 4.638, "c": 4.684}, "sites": [["La", "1a", 0, 0, 0], ["Ga", "1d", 0.5, 0, 0.5], ["Sn", "1g", 0, 0.5, 0.5], ["Ge", "1f", 0.5, 0.5, 0]], "relaxed_in": "r²SCAN", "starting_structure": "a calculated one from the Alexandria database"}, "ground_state": {"method": "r²SCAN", "program": "our DFT code", "energy_above_hull_meV_per_atom": 148, "magnetic_order": "none"}, "notes_on_the_results": {"notes": ["Within 1.5 eV of the Fermi level the density of states, per eV and atom and averaged over about 0.1 eV, is highest (0.72) at +1.20 eV. Within 1.5 eV of the Fermi level it is lowest (0.37) at −0.20 eV."]}, "run_times": {"this_property": ["Our DFT code, r²SCAN single point with density of states (4 atoms, 8×8×8 k-mesh, 2,940-point k-mesh for the density of states): 28 s on 4 vCPUs (AMD EPYC)."]}}